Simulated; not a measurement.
{"formula": "C14H40N12O12Pt2", "space_group": "P-1", "property": "orbital make-up of the electronic states", "method": {"name": "r²SCAN+rVV10, with Löwdin's projections of the states", "program": "our DFT code", "known_error": "In our tests on 61 crystals, our DFT code and VASP agreed within 0.05 eV on a centre and 1 point on a share nine times in ten, but another choice of orbitals often changes a share by 10 to 60% of itself, and typically moves a centre by 0.1 eV, or by 0.3 for an early metal's d and 0.7 for a metal's p."}, "notes": ["Our DFT code projects the states on free atoms' orbitals, made orthogonal by Löwdin's method, and our own script averages over energy, so counts and shares are approximate.", "A shell's centre is the mean energy of the middle 80% of its filled states, over all its element's atoms, and its marks are the means around their 10% and 90% points. Its count includes its share of the bonds, so a formally empty shell has one too.", "Energies are from the valence-band top, and states are counted down to −12 eV. A shell may have gaps between its marks, so its centre is a mean and needn't be a level. Weight in a distant band can pull a mark far out, and the centre too.", "The shares of the highest filled and the lowest empty state are means over any states that are degenerate with them. Those within 0.3 eV can differ, since a flatter band nearby can outweigh that state.", "The rest of the states lies in shells that aren't named, such as most elements' outer s, or in no orbital, as between the atoms. Most metals' empty p shells aren't projected on, so their neighbours' counts and shares take in part of that weight.", "These states are calculated without spin–orbit coupling, which would split Pt 5d.", "The remaining notes are on the crystal's structure and ground state.", "In a crystal of molecules, the gap in r²SCAN+rVV10 was typically 35 to 45% narrower than by G₀W₀ in our tests.", "With spin–orbit coupling a gap in r²SCAN+rVV10 is usually too narrow, so it needn't be nearer the real one than the gap without."], "caution": "Some of these results are doubtful; see the notes after them.", "structure": {"cell": {"a": 8.239, "b": 8.635, "c": 11.265, "alpha": 72.9, "beta": 72.22, "gamma": 61.63}, "sites": [["Pt", "2i", 0.0216, 0.3628, 0.2189], ["C", "2i", 0.0616, 0.1984, 0.0178], ["C", "2i", 0.2241, 0.069, 0.084], ["C", "2i", 0.3272, 0.4869, 0.5798], ["C", "2i", 0.3752, 0.0802, 0.2445], ["C", "2i", 0.377, 0.2227, 0.2962], ["C", "2i", 0.3705, 0.6402, 0.578], ["C", "2i", 0.5081, 0.3222, 0.549], ["O", "2i", 0.0869, 0.2681, 0.6033], ["O", "2i", -0.0174, 0.0712, 0.6233], ["O", "2i", 0.1593, 0.0301, 0.7494], ["O", "2i", 0.3235, 0.6305, 0.1997], ["O", "2i", 0.3663, 0.6997, 0.9944], ["O", "2i", 0.4208, 0.3429, 0.9094], ["N", "2i", 0.0948, 0.6986, 0.8874], ["N", "2i", 0.075, 0.1212, 0.659], ["N", "2i", 0.1801, 0.3608, 0.3294], ["N", "2i", 0.2227, 0.4385, 0.7069], ["N", "2i", 0.2664, 0.1758, 0.142], ["N", "2i", 0.4204, 0.6611, 0.0951], ["H", "2i", -0.0152, 0.8699, 1.0231], ["H", "2i", 0.1003, 0.2949, 0.9419], ["H", "2i", 0.1253, 0.3288, 0.4236], ["H", "2i", 0.1845, 0.9732, 0.1598], ["H", "2i", 0.1817, 0.4822, 0.316], ["H", "2i", 0.1517, 0.7838, 0.828], ["H", "2i", 0.1984, 0.5956, 0.9312], ["H", "2i", 0.1896, 0.3409, 0.7005], ["H", "2i", 0.2365, 0.5297, 0.5118], ["H", "2i", 0.2394, 0.7599, 0.5944], ["H", "2i", 0.3024, 0.0056, 0.3157], ["H", "2i", 0.3474, -0.0028, 0.0171], ["H", "2i", 0.335, 0.2428, 0.0699], ["H", "2i", 0.313, 0.3854, 0.7688], ["H", "2i", 0.4434, 0.1635, 0.3788], ["H", "2i", 0.4115, 0.7203, 0.3766], ["H", "2i", 0.4563, 0.2897, 0.2234], ["H", "2i", 0.4735, 0.2131, 0.5521], ["H", "2i", 0.4448, 0.6014, 0.6552], ["H", "2i", 0.5194, -0.0121, 0.2097]], "relaxed_in": "r²SCAN+rVV10", "starting_structure": "a measured one from the Crystallography Open Database"}, "values": {"filled_shells": {"Pt 5d": {"electrons_per_atom": 8.6, "centre_eV": -1.01, "lower_mark_eV": -5.5, "upper_mark_eV": -0.2}, "C 2p": {"electrons_per_atom": 2.9, "centre_eV": -5.06, "lower_mark_eV": -8.8, "upper_mark_eV": -2.4}, "O 2p": {"electrons_per_atom": 4.5, "centre_eV": -3.18, "lower_mark_eV": -8.4, "upper_mark_eV": -0.6}, "N 2p": {"electrons_per_atom": 3.2, "centre_eV": -6.36, "lower_mark_eV": -9.0, "upper_mark_eV": -2.4}, "H 1s": {"electrons_per_atom": 0.6, "centre_eV": -5.66, "lower_mark_eV": -10.1, "upper_mark_eV": -2.4}}, "shares_within_0.3_eV_of_the_valence_band_top_percent": {"O 2p": 45, "Pt 5d": 40, "N 2p": 3, "C 2p": 2, "H 1s": 1, "the rest": 9}, "shares_within_0.3_eV_of_the_conduction_band_bottom_percent": {"O 2p": 54, "N 2p": 37, "H 1s": 2, "C 2p": 1, "the rest": 5}, "shares_of_the_highest_filled_state_percent": {"O 2p": 50, "Pt 5d": 36, "N 2p": 3, "C 2p": 1, "the rest": 9}, "shares_of_the_lowest_empty_state_percent": {"O 2p": 54, "N 2p": 37, "H 1s": 3, "C 2p": 1, "the rest": 5}}, "ground_state": {"method": "r²SCAN+rVV10", "program": "our DFT code", "energy_above_hull_meV_per_atom": 324, "magnetic_order": "none"}, "notes_on_the_results": {"notes": ["What a shell has below the lowest energy that is counted, as in the 2s bands of N, O and F, is left out, so its count can be short. That limit may run through a band here, so the marks and centres of H 1s may depend on it.", "The remaining notes are on the crystal's structure and ground state.", "The crystal's relaxation moved far from the starting structure.", "Its volume ends 7% smaller than in the measured structure from which it began. The calculation leaves out thermal and zero-point expansion.", "The ground state's band edges weren't searched for again with spin–orbit coupling, so its gap with that may be too wide."]}, "run_times": {"this_property": ["Our DFT code, r²SCAN+rVV10 single point with density of states (80 atoms, 48 k-points, 384-point k-mesh for the density of states): 6.8 min on 16 vCPUs (Intel Xeon)."]}}